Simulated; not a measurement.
{"formula": "RbLaNb2O7", "space_group": "Imma", "property": "surface energy and band edges", "of": {"face": "(0 1 0)", "termination": "half a plane of Rb, with O at 1.51 Å beneath it as cut"}, "method": {"name": "r²SCAN on a slab, with HSE06 for the band edges that are marked so", "program": "dft", "known_error": "In our tests on ten faces, ionisation energies were on average 0.4 eV off in HSE06 and 0.8 in r²SCAN, and up to 1.1 and 1.7 too low (MgO), and seven faces' affinities 0.3 and 0.4 eV off on average, and up to 0.9 and 1.2; the surface energy is untested."}, "notes": ["The cut leaves half of one plane on each side, and a face that ends in a whole plane can have very different values.", "The cut breaks 26.4 Rb–O (2.91 to 3.39 Å) bonds per nm², for the two new faces together.", "The slab is bare and stoichiometric. A learned potential (PET-OMat) chose its cut and starting positions, from which r²SCAN relaxed it, with its middle held. A reconstruction may have been missed.", "The remaining notes are on the crystal's structure and ground state.", "The gap in r²SCAN is typically 20 to 30% too narrow, by our tests."], "caution": "Some of these results are doubtful; see the notes after them.", "structure": {"cell": {"a": 5.481, "b": 22.207, "c": 5.519}, "sites": [["Rb", "4a", 0, 0, 0], ["La", "4e", 0, 0.25, 0.013], ["Nb", "8h", 0, 0.1468, 0.5045], ["O", "4e", 0, 0.25, 0.4395], ["O", "8g", 0.25, 0.1559, 0.25], ["O", "8g", 0.25, 0.6748, 0.25], ["O", "8h", 0, 0.068, 0.5495]], "relaxed_in": "r²SCAN", "starting_structure": "a calculated one from the Materials Project", "slab": {"atoms": 44, "thickness_A": 22.2, "surface_cell": {"a": 5.48, "b": 5.52, "gamma": 90.0}}}, "values": {"surface_energy_J_per_m2": 0.26, "ionisation_energy_eV": 4.76, "electron_affinity_eV": 2.35, "ionisation_energy_hse06_eV": 5.52, "electron_affinity_hse06_eV": 2.09, "gap_at_face_eV": 2.42, "tensile_surface_stress_averaged_over_directions_N_per_m": -0.5, "outer_atoms_move_out_from_slab_middle_A": {"Rb": -0.69}}, "ground_state": {"method": "r²SCAN", "program": "dft", "energy_above_hull_meV_per_atom": 11, "magnetic_order": "none"}, "notes_on_the_results": {"notes": ["Relaxed in a learned potential, the crystal itself gains a little by distorting, which may have lowered this surface energy by up to 0.02 J/m²."]}, "run_times": {"this_property": ["The learned potential PET-OMat, first guess at the structure, which DFT may not use (22 atoms): 19 s on 4 vCPUs (AMD EPYC).", "The learned potential PET-OMat, screening and relaxations of candidate slabs, 3 runs: from 2.9 min (at most 128 atoms, 1 face) to 14 min (at most 128 atoms, 13 faces) on 16 vCPUs (AMD EPYC), summing to 21 min.", "r²SCAN relaxation in a fixed cell (22 atoms, 9 k-points, cell with vacuum, 5 steps): 31 s on 4 vCPUs (AMD EPYC).", "r²SCAN relaxation in a fixed cell, 3 runs (cell with vacuum): from 21 s (44 atoms, 9 k-points, 5 steps) to 2.2 min (132 atoms, 6 k-points, 9 steps) on 16 vCPUs (AMD EPYC), summing to 4.3 min.", "r²SCAN single point, 4 runs (22 atoms): from 19 s (9 k-points, cell with vacuum) to 28 s (16 k-points, cell with vacuum) on 4 vCPUs (AMD EPYC), summing to 92 s.", "r²SCAN single point, 3 runs (cell with vacuum): from 22 s (44 atoms, 16 k-points) to 86 s (132 atoms, 6 k-points) on 16 vCPUs (AMD EPYC), summing to 2.6 min.", "r²SCAN single point with band energies, 2 runs (cell with vacuum): 58 s (44 atoms, 16 k-points, bands at 28 k-points) and 3.2 min (132 atoms, 6 k-points, bands at 17 k-points) on 16 vCPUs (AMD EPYC).", "r²SCAN single point with band energies (22 atoms, 25 k-points, bands at 1 k-point): 11 s on 4 vCPUs (AMD EPYC).", "HSE06 single point with band energies (22 atoms, 25 k-points, bands at 3 k-points): 25 s on 16 vCPUs (AMD EPYC).", "HSE06 single point (22 atoms, 9 k-points, cell with vacuum): 25 s on 16 vCPUs (AMD EPYC).", "Together these used 8.9 vCPU-hours.", "These runs were for 2 cuts of its faces together."]}}